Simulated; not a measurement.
{"formula": "Ba2InCrTe5", "space_group": "Cmc2_1", "property": "refractive index and optical absorption", "method": {"name": "r²SCAN+rVV10 by independent particles, moved to HSE06's gap, without excitons, local fields, phonons or spin–orbit coupling", "program": "dft", "known_error": "In our test on PbTe, whose gap spin–orbit coupling nearly closes, this method falsely made it a solar cell of 28% efficiency."}, "notes": ["In a magnet one shift for all transitions is crude, and those within an ion's own shell, which colour many such crystals, are missing. If p, d or f levels of Te form a band edge, spin–orbit coupling mixes them, which can brighten a weak or forbidden transition, though not one that parity forbids, and can shrink the spread between polarisations.", "Spin–orbit coupling, which is left out, may change the gap and this spectrum.", "HSE06 can open a false gap in a magnetic chalcogenide, pnictide or intermetallic compound of V, Cr, Fe, Co or Ni that is really a metal, or make a real gap far too wide: in one of our tests three times the measured one.", "The onsets share the error of HSE06's gap. In our tests on 44 magnetic insulators of 3d metals, HSE06 missed the measured gap, mostly an edge of absorption, by 0.7 eV on average, and was usually too wide.", "The remaining notes are on the crystal's structure and ground state.", "Without a U, the gap in r²SCAN+rVV10 of a compound with moments on an open d shell can be several times too narrow.", "With spin–orbit coupling a gap in r²SCAN+rVV10 is usually too narrow, so it needn't be nearer the real one than the gap without.", "r²SCAN+rVV10 can choose the wrong magnetic order, or give one to a crystal that really has none."], "caution": "Some of these results are doubtful; see the notes after them.", "structure": {"cell": {"a": 4.43, "b": 20.129, "c": 13.869}, "sites": [["Ba", "4a", 0, 0.1203, 0], ["Ba", "4a", 0, 0.1341, 0.3749], ["In", "4a", 0, 0.4397, 0.2501], ["Cr", "4a", 0, 0.2082, 0.6642], ["Te", "4a", 0, 0.0633, 0.6285], ["Te", "4a", 0, 0.2875, 0.0364], ["Te", "4a", 0, 0.3028, 0.301], ["Te", "4a", 0, 0.3459, 0.6835], ["Te", "4a", 0, 0.4956, 0.9212]], "relaxed_in": "r²SCAN+rVV10", "starting_structure": "a calculated one from the Alexandria database"}, "values": {"refractive_index_at_long_wavelengths": 3.05, "electronic_permittivity": 9.33, "refractive_index_at_589_nm": 3.05, "refractive_index_at_589_nm_by_polarisation": {"along a": 3.08, "along b": 2.96, "along c": 3.11}, "birefringence_at_long_wavelengths": 0.278, "birefringence_at_589_nm": 0.156, "abbe_number": null, "onset_of_direct_absorption_at_1_per_μm_eV": 1.07, "onset_above_band_gap_eV": 0.5, "onset_of_direct_absorption_at_10_per_μm_eV": 1.33, "direct_absorption_at_589_nm_per_μm": 13, "efficiency_of_an_ideal_solar_cell_0.5_μm_thick_by_direct_absorption_percent": 12.8}, "ground_state": {"method": "r²SCAN+rVV10", "program": "dft", "energy_above_hull_meV_per_atom": 62, "magnetic_order": "antiferromagnetic"}, "notes_on_the_results": {"notes": ["Spin–orbit coupling takes much of r²SCAN+rVV10's gap, so this spectrum, which lacks it, may be far from the real one.", "Every transition is moved up by 0.30 eV, which makes the least direct gap 0.94 eV, as in HSE06. The band gap in HSE06 is 0.57 eV, and without phonons nothing is absorbed between the two.", "The transition across r²SCAN+rVV10's least direct gap is weak: its Kane energy 2|p|²/m is 0.22 eV, as a mean over polarisations (0.00 along a, 0.00 along b and 0.66 along c). The first transition at that point whose mean Kane energy is 1 eV or more lies 1.16 eV higher.", "Some polarisation reaches 1 per μm at 0.95 eV, and at 1.23 eV all of them do, a spread of 0.28 eV. By axis, it is first reached at 1.07 eV along a, 1.23 eV along b and 0.95 eV along c. In between, the strongest absorption falls back to 2.0 per μm, at 1.07 eV.", "Up to 8 eV, the mean ε₂, smoothed by 0.1 eV, has peaks of 5.3 at 1.4 eV and 9.7 at 5.2 eV.", "Light of 589 nm lies above the direct gap, so the index there is the real part of a complex one, which we haven't tested and which can change fast with the wavelength. The mean index rises by 0.2101 from 656 to 486 nm, for an Abbe number of 9.7, which doesn't count, since the crystal absorbs at or near those wavelengths.", "Sunlight (AM1.5G) offers 64.0 mA/cm² above the band gap of 0.57 eV, of which a film 500 nm thick on a mirror, with no reflection at its front, absorbs 47.5 by direct transitions. With only the radiative loss of a perfect absorber with that gap, a film's efficiency would be 12.8%. With so indirect a gap a real film also absorbs with a phonon's help, as silicon does, and could be far more efficient.", "The remaining notes are on the crystal's structure and ground state.", "The ground state's band edges weren't searched for again with spin–orbit coupling, so its gap with that may be too wide."]}, "run_times": {"this_property": ["HSE06 single point with band energies, 2 runs (36 atoms, 4 k-points, bands at 8 k-points, spin-polarised): 3.2 to 3.8 min each on 32 vCPUs (AMD EPYC).", "PBEsol+U single point, 6 runs (36 atoms, 4 k-points, spin-polarised): 33 to 57 s each on 4 vCPUs (AMD EPYC), summing to 4.8 min.", "PBEsol+U search for the lowest filling of the orbitals (36 atoms, 4 k-points, spin-polarised, light settings): 2.0 min on 4 vCPUs (AMD EPYC).", "r²SCAN+rVV10 single point with independent-particle optics (36 atoms, 40 k-points, 524 bands, k·p interpolation between the k-points, spin-polarised): 9.7 min on 16 vCPUs (AMD EPYC).", "r²SCAN+rVV10 single point with independent-particle optics (36 atoms, 40 k-points, 1 k-point for the optics, 119 empty bands, spin-polarised): 18 min on 16 vCPUs (AMD EPYC).", "Together these used 12 vCPU-hours."]}}